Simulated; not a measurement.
{"formula": "La2Ni15Au2", "space_group": "R-3m", "property": "relaxed structure and formation energy", "method": {"name": "r²SCAN", "program": "dft", "known_error": "On magnetic metals in our tests, it missed measured formation enthalpies by 0.08 eV per atom and volumes by 2% on average. Its competing phases and elements may have used any of our builds. Put on one zero, their energies agreed within 0.13 meV per atom in nine of ten, but about one magnetic run in fifty ended in another state."}, "notes": ["A learned potential took the relaxation's first steps, and DFT finished it. No distortion of lower symmetry was looked for, except any that an order of spins or orbitals brings, so the crystal may be unstable against one.", "The values with spin–orbit coupling rest on a further run, with no atom moved and the spins started along c. All the others leave it out.", "The hull is built from a list of measured and predicted phases of these elements, in the same method. Most of those were relaxed by a learned potential and then loosely by DFT, which in a few left the potential's cell as it was.", "In our tests the cohesive energies of 22 transition metals missed by 0.4 eV per atom on average, and a compound carries its elements' errors in proportion.", "The states at the Fermi level are averaged over about 0.1 eV.", "A label such as Ni1 counts that element's sites, in the structure's order.", "The formation energy is relative to double hcp La, ferromagnetic fcc Ni and fcc Au.", "Our list of phases has no other structure of this formula, so none was compared.", "r²SCAN can give a metal moments that are too large, or that the real one lacks, and can choose the wrong order."], "structure": {"cell": {"a": 8.499, "c": 12.263}, "sites": [["La", "6c", 0, 0, 0.3488], ["Ni", "9d", 0.5, 0, 0.5], ["Ni", "18f", 0.2944, 0, 0], ["Ni", "18h", 0.168, 0.832, 0.1778], ["Au", "6c", 0, 0, 0.1075]], "relaxed_in": "r²SCAN", "before_relaxation": {"source": "a guess, made by putting other elements into a known structure and scaling its cell", "space_group": "R-3m", "cell": {"a": 8.506, "c": 12.326}, "sites": [["La", "6c", 0, 0, 0.3429], ["Ni", "9d", 0.5, 0, 0.5], ["Ni", "18f", 0.2908, 0, 0], ["Ni", "18h", 0.1649, 0.8351, 0.1779], ["Au", "6c", 0, 0, 0.0975]]}}, "values": {"formation_energy_eV_per_atom": -0.111, "energy_above_hull_meV_per_atom": 103, "cohesive_energy_eV_per_atom": 4.56, "band_gap_eV": 0.0, "states_at_fermi_level_per_eV_per_atom": 1.16, "unenhanced_sommerfeld_coefficient_mJ_per_K2_per_mol_of_atoms": 2.72, "density_g_per_cm3": 10.08, "volume_Å3_per_atom": 13.46, "magnetic_order": "ferromagnetic", "kind_of_order_is_decided_in_this_method": true, "net_moment_μB_per_formula_unit": 7.0, "formation_energy_with_spin_orbit_eV_per_atom": -0.119, "band_gap_with_spin_orbit_eV": 0.0, "states_at_fermi_level_with_spin_orbit_per_eV_per_atom": 1.15, "dimensions_of_bonding": 3, "is_polar": false, "nearest_neighbours_Å": {"Ni–Ni": 2.41, "Ni–Au": 2.56, "La–Au": 2.96}, "neighbours": {"La": "1 Au at 2.96 Å, 18 Ni at 2.98 to 3.32 Å and 1 La at 3.71 Å", "Ni1": "8 Ni (4 at 2.41 and 4 at 2.47 Å), 2 Au at 2.56 Å and 2 La at 3.32 Å [icosahedron]", "Ni2": "8 Ni at 2.41 to 2.59 Å, 2 Au at 2.83 Å and 2 La at 3.02 Å [distorted icosahedron]", "Ni3": "8 Ni at 2.45 to 2.59 Å, 1 Au at 2.62 Å and 3 La (1 at 2.98, 1 at 3.14 and 1 at 3.24 Å) [distorted icosahedron]", "Au": "12 Ni (3 at 2.56, 3 at 2.62 and 6 at 2.83 Å), 1 Au at 2.64 Å and 1 La at 2.96 Å"}, "lowest_mixture_of_other_formulas": [{"formula": "Ni", "share_of_atoms": 0.526}, {"formula": "LaNi5", "space_group": "P6/mmm", "share_of_atoms": 0.316, "formation_energy_eV_per_atom": -0.235, "structure_is_from": "the Materials Project"}, {"formula": "LaAu2", "space_group": "Imma", "share_of_atoms": 0.158, "formation_energy_eV_per_atom": -0.883, "structure_is_from": "the Materials Project"}], "energy_above_that_mixture_meV_per_atom": 103}, "run_times": {"relaxation_and_ground_state": ["The learned potential PET-OMat, first guess at the structure, which DFT may not use (19 atoms): 11 s on 4 vCPUs (AMD EPYC).", "r²SCAN single point, 2 runs (19 atoms): 14 s (50 k-points, spin-polarised) and 38 s (196 k-points, light settings) on 4 vCPUs.", "r²SCAN single point, 11 runs (spin-polarised): from 12 s (19 atoms, 196 k-points, light settings) to 2.4 min (38 atoms, 200 k-points) on 16 vCPUs, summing to 8.9 min.", "r²SCAN relaxation, 2 runs (spin-polarised, 5 steps): 47 s (19 atoms, 175 k-points) and 62 s (38 atoms, 108 k-points) on 16 vCPUs (Intel Xeon).", "r²SCAN single point (38 atoms, 98 k-points, spin-polarised, light settings): 27 min on 32 vCPUs (Intel Xeon).", "r²SCAN single point (38 atoms, 98 k-points, spin-polarised, light settings): 18 min on 16 vCPUs (Intel Xeon).", "r²SCAN single point with band energies (19 atoms, 400 k-points, bands at 110 k-points, spin-polarised): 2.7 min on 16 vCPUs (Intel Xeon).", "r²SCAN single point with density of states (19 atoms, 80 k-points, 640-point k-mesh for the density of states, spin-polarised): 24 s on 16 vCPUs (Intel Xeon).", "r²SCAN+SOC single point with density of states (19 atoms, 80 k-points, 640-point k-mesh for the density of states): 80 s on 16 vCPUs (Intel Xeon).", "Together these used 23 vCPU-hours."]}}